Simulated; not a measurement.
{"formula": "Zn2VO(PO4)2", "space_group": "I4cm", "property": "band gap", "method": {"name": "HSE06, without phonons or spin–orbit coupling", "program": "dft", "known_error": "In our tests on seven magnetic oxides of Ti or V, HSE06's gap was 0.9 to 2.2 eV wider than the measured one."}, "notes": ["HSE06's band edges were sought on its k-mesh, at points where the ground state's bands lie at or near their edges, and where its own levels pointed to a narrower gap. So a place that symmetry doesn't fix is usually taken from those bands, and is only rough.", "Excitations within a partly filled d shell can absorb light far below this gap.", "Coordinates of k are in the reciprocal axes of the conventional cell.", "The remaining notes are on the crystal's structure and ground state.", "r²SCAN+U can choose the wrong magnetic order, or give one to a crystal that really has none.", "A U can give moments to a compound with one d electron that really has none, as it does the metal SrVO₃, and VO₂, whose ions really pair."], "values": {"band_gap_eV": 4.73, "gap_type": "indirect, but nearly direct", "valence_top_at": "zone-boundary point k = (0.5, 0, 0.5)", "conduction_bottom_at": "zone-boundary point k = (0.5, 0.5, 0)", "least_direct_gap_eV": 4.75, "least_direct_gap_at": "near k = (0.68, 0.32, 0)", "sizes_of_the_largest_moments_within_atomic_spheres_μB": {"V": 0.71, "O": 0.12}}, "measured": ["Measured: ordered moment 0.66 μB (for V, 1.5 K, neutron powder diffraction)."], "structure": {"cell": {"a": 8.91, "c": 9.07}, "sites": [["Zn", "8c", 0.1182, 0.6182, 0], ["V", "4a", 0, 0, 0.164], ["P", "8c", 0.1937, 0.6937, 0.6448], ["O", "4a", 0, 0, 0.3382], ["O", "8c", 0.105, 0.605, 0.5275], ["O", "8c", 0.1493, 0.6493, 0.797], ["O", "16d", 0.1354, 0.173, 0.6121]], "relaxed_in": "r²SCAN+U (U = 1 eV on V)", "starting_structure": "a measured one from the Crystallography Open Database"}, "ground_state": {"method": "r²SCAN+U", "program": "dft", "energy_above_hull_meV_per_atom": 5, "band_gap_eV": 3.05, "magnetic_order": "antiferromagnetic"}, "run_times": {"this_property": ["HSE06 single point with band energies (28 atoms, 16 k-points, bands at 4 k-points, spin-polarised): 90 s on 16 vCPUs (AMD EPYC)."]}}